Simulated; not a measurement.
{"formula": "Fe2RuZnN", "space_group": "P4/mmm", "property": "magnetocrystalline anisotropy and orbital moments", "method": {"name": "r²SCAN with spin–orbit coupling, in the projected form, by second variation, summed by tetrahedra, without the spins' canting", "program": "dft", "known_error": "On 20 ferromagnetic metals in our tests, given their measured structures and orders, it had the measured easy direction for 16 and the anisotropy constant within a factor of two for 10, but another order can reverse its sign. r²SCAN has no unique form for spins that can tilt. On 60 random magnets with small cells, in the DFT code but with smearing, older PAW data and coarser k-meshes, the spin–orbit part in its multicollinear form, which we trust less, differed from the projected form's by a median of 21%, and had the other sign for 6."}, "notes": ["The anisotropy is for 0 K, and includes the dipolar energy. We haven't tested the orbital moments against measurements.", "The remaining notes are on the crystal's structure and ground state.", "r²SCAN can give a metal moments that are too large, or that the real one lacks, and can choose the wrong order."], "values": {"anisotropy_constant_MJ_per_m3": 2.38, "anisotropy_energy_meV_per_magnetic_atom": 0.43, "easy_axis": "c", "direction_is_clear_of_the_k_point_error": true, "orbital_moments_μB": {"spins along c": {"Fe": 0.045, "N": -0.003}, "spins along a": {"Fe": 0.05, "N": 0.0}}}, "structure": {"cell": {"a": 3.793, "c": 4.023}, "sites": [["Fe", "2e", 0, 0.5, 0.5], ["Ru", "1a", 0, 0, 0], ["Zn", "1c", 0.5, 0.5, 0], ["N", "1b", 0, 0, 0.5]], "relaxed_in": "r²SCAN", "starting_structure": "a calculated one from the Alexandria database"}, "ground_state": {"method": "r²SCAN", "program": "dft", "energy_above_hull_meV_per_atom": 86, "magnetic_order": "antiferromagnetic"}, "notes_on_the_results": {"notes": ["In the calculated order, spins are parallel out to 3.79 Å, and opposed in all of the Fe–Fe pairs at 4.02 Å and in all at 4.84 Å. The real crystal's pattern can be another.", "Spin–orbit coupling is added to the collinear state by second variation. In r²SCAN the spin moments within atomic spheres are Fe ±2.39, N ±0.03 μB.", "The easy axis is c. Spins at right angles to it, along a, cost 0.43 meV per magnetic atom more, so K = 2.38 MJ/m³, to within about 0.10 from the k-points and how they are summed.", "In meV per magnetic atom, the energy along a less that along c is made of +0.55 from spin–orbit coupling in second variation with smearing, +0.00 from removing the smearing and −0.12 from the dipolar fields between the atoms (without a sample's shape). Half the change in each element's spin–orbit energy is Fe +0.19, Ru +0.37, Zn +0.00, N +0.00. That splits what two elements cause together equally between them, and would add up to the first part if second order were exact.", "Orbital moments are means over a site's atoms, projected on orthogonalised (Löwdin) atomic orbitals, in second variation, and positive where parallel to the atom's spin.", "The dipolar part is summed over the spin density of the run without spin–orbit coupling. It leaves out each atom's field on itself, taking an atom to be all the points that lie nearest to it. With touching spheres as the atoms, it would be −0.11 meV per magnetic atom, in place of −0.12.", "In its projected form, r²SCAN sees the spin density only along the direction that is being tested, so a tilt of the spins away from that direction has no exchange field. Symmetry lets the spins cant when they lie along some of these directions. The projected form leaves out the energy of that canting, which can exceed the whole anisotropy, and reverse its sign.", "The finest k-mesh has 3,456 points. The directions' energies are summed on it by tetrahedra, which have no smearing but converge more slowly with the k-mesh. The density, the spin and orbital moments and the elements' shares have a Gaussian smearing of 0.1 eV. The PAW data and the cutoff, of 561 eV, are the defaults of the DFT code."]}, "run_times": {"this_property": ["r²SCAN single point (10 atoms, 432 k-points, spin-polarised): 24 s on 4 vCPUs (Intel Xeon).", "NumPy and SciPy, dipolar sum over the spin density: 4 s on 4 vCPUs (Intel Xeon).", "r²SCAN single point with force-theorem magnetic anisotropy, continued from the converged state (10 atoms, 432 k-points, 3,456-point k-mesh for the non-self-consistent bands, spin-polarised): 3.7 min on 4 vCPUs (Intel Xeon).", "Together these used 17 vCPU-minutes."]}}